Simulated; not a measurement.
{"formula": "LaMg3Al8", "space_group": "P3m1", "property": "electric field gradients and quadrupole couplings", "method": {"name": "r²SCAN", "program": "dft", "known_error": "In our tests on 74 crystals, 83 quadrupole couplings of various elements lay typically 10% from the measured ones, and within 25% four times in five, though small ones can be far off."}, "notes": ["The gradients are for atoms at rest. Vzz is the tensor's principal value of largest size. A coupling is the size of eQVzz/h, for the isotope's tabulated quadrupole moment Q (Stone, IAEA, INDC(NDS)-0833, 2021). A site's number counts its element's sites in the structure's order."], "caution": "Some of these results are doubtful; see the notes after them.", "structure": {"cell": {"a": 5.545, "c": 8.787}, "sites": [["La", "1a", 0, 0, 0], ["Mg", "1a", 0, 0, 0.3798], ["Mg", "1b", "1/3", "2/3", 0.4997], ["Mg", "1b", "1/3", "2/3", 0.8574], ["Al", "1c", "2/3", "1/3", 0.4432], ["Al", "1c", "2/3", "1/3", 0.9361], ["Al", "3d", 0.4961, 0.5039, 0.1937], ["Al", "3d", 0.8377, 0.1623, 0.6811]], "relaxed_in": "r²SCAN", "starting_structure": "a calculated one from the Alexandria database"}, "values": {"sites": {"La": {"Vzz_1e21_V_per_m2": -0.15, "asymmetry": 0.0, "isotope": "139La", "quadrupole_coupling_size_MHz": 0.765, "highest_NQR_line_MHz": 0.164}, "Mg1": {"Vzz_1e21_V_per_m2": -0.57, "asymmetry": 0.0, "isotope": "25Mg", "quadrupole_coupling_size_MHz": 2.74, "highest_NQR_line_MHz": 0.823}, "Mg2": {"Vzz_1e21_V_per_m2": -0.44, "asymmetry": 0.0, "isotope": "25Mg", "quadrupole_coupling_size_MHz": 2.13, "highest_NQR_line_MHz": 0.64}, "Mg3": {"Vzz_1e21_V_per_m2": -0.07, "asymmetry": 0.0, "isotope": "25Mg", "quadrupole_coupling_size_MHz": 0.348, "highest_NQR_line_MHz": 0.104}, "Al1": {"Vzz_1e21_V_per_m2": -0.97, "asymmetry": 0.0, "Vzz_axis": "along c", "isotope": "27Al", "quadrupole_coupling_size_MHz": 3.46, "highest_NQR_line_MHz": 1.04}, "Al2": {"Vzz_1e21_V_per_m2": 0.89, "asymmetry": 0.0, "Vzz_axis": "along c", "isotope": "27Al", "quadrupole_coupling_size_MHz": 3.15, "highest_NQR_line_MHz": 0.944}, "Al3": {"Vzz_1e21_V_per_m2": -1.04, "asymmetry": 1.0, "isotope": "27Al", "quadrupole_coupling_size_MHz": 3.7, "highest_NQR_line_MHz": 0.979}, "Al4": {"Vzz_1e21_V_per_m2": -1.09, "asymmetry": 0.8, "Vzz_axis": "towards a neighbouring Al", "isotope": "27Al", "quadrupole_coupling_size_MHz": 3.87, "highest_NQR_line_MHz": 1.06}}}, "ground_state": {"method": "r²SCAN", "program": "dft", "energy_above_hull_meV_per_atom": 25, "magnetic_order": "none"}, "notes_on_the_results": {"notes": ["By Löwdin's projections, Al1's p orbital along the axis of Vzz holds 0.73 electrons, and the two across it 0.91 each on average; Al3's p orbital along the axis of Vzz holds 0.87 electrons, and the two across it 0.76 each on average; Al4's p orbital along the axis of Vzz holds 0.77 electrons, and the two across it 0.85 each on average. These counts move charge from anions to cations, so they compare only between sites with like neighbours, and to about 0.03 electron. In our tests an imbalance of under 0.2 electron followed the gradient poorly.", "At La, Mg1, Mg2 and Mg3, a coarser mesh of k-points may change the gradient by up to a quarter, or by 0.04 × 10²¹ V/m² where it is small.", "Where the asymmetry is near 1, Vzz's sign and axis say little."]}, "run_times": {"this_property": ["r²SCAN single point with electric field gradients (12 atoms, 972 k-points): 11 s on 16 vCPUs (AMD EPYC).", "r²SCAN single point with electric field gradients (12 atoms, 450 k-points): 23 s on 4 vCPUs (AMD EPYC).", "r²SCAN single point (12 atoms, 450 k-points): 27 s on 4 vCPUs (AMD EPYC).", "Together these used 6.3 vCPU-minutes."]}}